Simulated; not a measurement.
{"formula": "CsK3Cu2P2", "space_group": "Pm", "property": "orbital make-up of the electronic states", "method": {"name": "r²SCAN+rVV10, with Löwdin's projections of the states", "program": "our DFT code", "known_error": "In our tests on 61 crystals, our DFT code and VASP agreed within 0.05 eV on a centre and 1 point on a share nine times in ten, but another choice of orbitals often changes a share by 10 to 60% of itself, and typically moves a centre by 0.1 eV, or by 0.3 for an early metal's d and 0.7 for a metal's p."}, "notes": ["Our DFT code projects the states on free atoms' orbitals, made orthogonal by Löwdin's method, and our own script averages over energy, so counts and shares are approximate.", "A shell's centre is the mean energy of the middle 80% of its filled states, over all its element's atoms, and its marks are the means around their 10% and 90% points. Its count includes its share of the bonds, so a formally empty shell has one too.", "Energies are from the valence-band top, and states are counted down to −12 eV, or −17 for Cs 5p, K 3p and P 3p. A shell may have gaps between its marks, so its centre is a mean and needn't be a level. Weight in a distant band can pull a mark far out, and the centre too.", "The shares of the highest filled and the lowest empty state are means over any states that are degenerate with them. Those within 0.3 eV can differ, since a flatter band nearby can outweigh that state.", "The empty d shell of Cs isn't projected on, so the other atoms' shares take in part of that weight.", "These states are calculated without spin–orbit coupling, which would split Cs 5p.", "The remaining notes are on the crystal's structure and ground state.", "The gap in r²SCAN+rVV10 is typically 20 to 30% too narrow, by our tests."], "caution": "Some of these results are doubtful; see the notes after them.", "values": {"filled_shells": {"Cs 5p": {"electrons_per_atom": 5.9, "centre_eV": -9.68, "lower_mark_eV": -10.1, "upper_mark_eV": -9.1}, "K 3p": {"electrons_per_atom": 6.0, "centre_eV": -15.04, "lower_mark_eV": -15.4, "upper_mark_eV": -14.8}, "Cu 3d": {"electrons_per_atom": 9.8, "centre_eV": -2.17, "lower_mark_eV": -3.1, "upper_mark_eV": -1.2}, "P 3p": {"electrons_per_atom": 4.6, "centre_eV": -1.69, "lower_mark_eV": -3.6, "upper_mark_eV": -0.3}}, "shares_within_0.3_eV_of_the_valence_band_top_percent": {"P 3p": 63, "Cu 3d": 24, "the rest": 13}, "shares_within_0.3_eV_of_the_conduction_band_bottom_percent": {"P 3p": 8, "Cu 3d": 2, "the rest": 90}, "shares_of_the_highest_filled_state_percent": {"P 3p": 65, "Cu 3d": 23, "the rest": 12}, "shares_of_the_lowest_empty_state_percent": {"P 3p": 5, "Cu 3d": 3, "the rest": 92}}, "structure": {"cell": {"a": 5.947, "b": 5.767, "c": 6.677, "beta": 108.31}, "sites": [["Cs", "1a", 0, 0, 0], ["K", "1a", 0.3529, 0, 0.6811], ["K", "1b", 0.1069, 0.5, 0.353], ["K", "1b", 0.7627, 0.5, 0.6755], ["Cu", "2c", 0.5616, 0.2565, 0.1854], ["P", "1a", 0.7544, 0, 0.4275], ["P", "1b", 0.3589, 0.5, 0.9367]], "relaxed_in": "r²SCAN+rVV10", "starting_structure": "a calculated one from the Open Quantum Materials Database"}, "ground_state": {"method": "r²SCAN+rVV10", "program": "our DFT code", "energy_above_hull_meV_per_atom": 17, "magnetic_order": "none"}, "notes_on_the_results": {"notes": ["The highest energy at which Cs 5p holds most of the states is −9.32 eV, with no empty range between that and the next filled states. The highest energy at which K 3p holds most of the states is −14.72 eV, and the next band begins 4.40 eV above that.", "The rest of the states lies in shells that aren't named, such as most elements' outer s, or in no orbital, as between the atoms. At the conduction-band bottom it is so large that the named shells are a poor description. Most metals' empty p shells aren't projected on, so their neighbours' counts and shares take in part of that weight."]}, "run_times": {"this_property": ["Our DFT code, r²SCAN+rVV10 single point with density of states (8 atoms, 100 k-points, 900-point k-mesh for the density of states): 71 s on 16 vCPUs (Intel Xeon)."]}}